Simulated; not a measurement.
{"formula": "In2O3", "crystal": "In2O3", "space_group": "Ia-3", "property": "how much a point defect lowers the lattice thermal conductivity", "of": {"defect": "Be on In's site", "site": "24d (0.2838, 0, 0.25)", "charge": -1, "unpaired_electrons": 0, "guest's_distance_from_that_site_in_r²SCAN_Å": 0.82, "masses_amu": {"Be": 9.0, "In": 114.8}, "1e20_per_cm3_as_percent_of_the_atoms": 0.13}, "series": ["Defects on In's site in In2O3, at a charge of −1, as scatterers of heat", "Be on In's site in In2O3, at each charge, as a scatterer of heat", "Be on In's site in different crystals, at a charge of −1, as a scatterer of heat"], "method": {"programs": "VASP 6.6.1 for the forces, phono3py 4.13 for three-phonon scattering and the Boltzmann equation, FourPhonon 1.3 for four-phonon scattering, and our own scripts for the sum over the three lowest branches, isotope scattering (by Tamura's formula), relaxations, force constants and T-matrix", "steps": ["The defect's spin and starting structure were taken from a separate search of ours in VASP, among several structures. By that search's energies in r²SCAN, set against HSE06's band edges, this is its stable charge for Fermi levels from 1.38 to 2.61 eV above the valence-band top, in a gap of 2.61 eV.", "It was relaxed in r²SCAN in supercells of 80 and 160 sites, and from r²SCAN's structure in HSE06 and in PBEsol in 80, each at that method's own lattice constants, in a uniform background charge. Its distances and stretching constants are given for the large supercell in r²SCAN, and for the small one in the other two.", "In each of those, force constants were calculated for the guest and its first neighbours, and for any far-moved or spin-bearing atoms and their neighbours, by moves of ±0.02 Å, with symmetry used for equivalent atoms. In r²SCAN's small supercell that was done for the nearest 16 atoms, out to about the second neighbours, and every method takes the outer ones' part from there. HSE06 and PBEsol take the change from the small supercell to the large one from r²SCAN. Further out, to about 9 Å, the change in the force constants comes from the defect's strain and the pure crystal's third-order constants.", "Each phonon's rate of scattering is the T-matrix's, which holds to all orders for one defect in an endless crystal (after Mingo and others, 2010). It's averaged over the defect's orientations, multiplied by the concentration, and added to the phonon's other rates. A rate that is given for a frequency is a weighted mean over the phonons within about 12% of it, each scaled to it as the fourth power (or within about 20% and as the square, for the pure crystal's). So near a sharp resonance it can be far from the rate at that very frequency. Mass and bonds interfere, so their separate parts don't add up to the whole. A resonance here is a frequency at which one scattering channel's phase shift rises through an odd multiple of π/2, where that channel scatters as strongly as it can. It may be sharp or very broad, and is counted only if the shift goes on by at least 0.1π before it falls back. The shifts are found with the crystal's spectrum smoothed over about 0.2% of its highest frequency, so a resonance that needs a sharper feature of that spectrum, such as a flat band's edge, isn't counted. In 200 tests on coarser grids of frequencies and wavevectors, 96% gave the same result within 3%. In the others the lowest resonance moved by up to 60%, or was found on only one grid.", "The pure crystal was relaxed in each method, at 0 K and with no thermal expansion. HSE06's was relaxed in r²SCAN with the hybrid's change in the forces and stress added, as found in a supercell of 80 atoms.", "Its harmonic force constants come from moving each atom by ±0.02 Å, in r²SCAN in a supercell of 160 atoms. HSE06's and PBEsol's are those, plus the method's own difference from r²SCAN in 80 atoms. Each supercell has one k-point, away from Γ, and a cutoff of 420 eV. The dipoles' long-range part has VASP's Born charges in PBEsol, and the electronic permittivity in r²SCAN from our DFT code. It's multiplied by 1.06 in HSE06 and 0.88 in PBEsol, as fitted to their distant force constants.", "Its third- and fourth-order constants were fitted to the forces in small, randomly shaken supercells, in r²SCAN and in PBEsol. HSE06 has no fit of its own. It takes r²SCAN's, with the third order multiplied by 1.03, the ratio of the two methods' cubic forces in one shaken supercell.", "The conductivity is the lattice's alone, with three-phonon, four-phonon and natural isotope scattering, and is a mean over directions unless one is named. Relaxation times were summed over a mesh of 343 wavevectors, except in the three lowest branches, which our own script summed over 6,000 distinct ones that crowd towards Γ. There the three- and four-phonon rates are interpolated, with the three-phonon ones near Γ calculated on meshes two and four times as fine. For longer waves than were calculated, both are taken to fall as the square of the frequency. What the full solution of the Boltzmann equation adds to the relaxation times' result was taken from a mesh of 125 wavevectors, and the tunnelling between branches was added."], "known_error": "This method missed our pass mark against measurements at 300 K. For 11 impurities that give few free carriers, r²SCAN's added thermal resistivity is typically off by a factor of 1.6, either way, where the mark was 1.5. The worst three are off by 2.5 to 3, and the conductivity itself typically by 22%. Of 21 pairs of their samples that differ clearly, 15 are in the right order. A twelfth impurity gave no result. No oxide is in that check. It's much worse for dopants that give free carriers. For five in Si, 3C-SiC and GaN, the measured added resistivity is typically four times r²SCAN's, and can be far more, probably because the carriers' own scattering is left out. So these values aren't those of a crystal with that many free carriers. The change in the force constants is cut off beyond the nearest atoms, in every method alike. Against r²SCAN's own forces for a frozen sound wave, on ten dopants, that put the bonds' part of the scattering off by about 10% in the middle of the acoustic band, and by a typical factor of 1.5 (2.7 at worst) at the lowest frequencies tested, either way. Against published calculations of 12 defects, r²SCAN's added resistivity is within 40% for nine. For three shallow dopants it's about two to four times smaller than theirs, which we haven't explained."}, "results": {"r²SCAN": {"mean_conductivity_at_300_K_without_free_carriers_W_per_m_K": {"pure": 12.9, "1e17 per cm³": 12.9, "1e18 per cm³": 12.9, "1e19 per cm³": 12.6, "1e20 per cm³": 10.8, "1e21 per cm³": 6.31}, "defects_per_cm3_that_lower_it_by": {"a tenth": 5.5e+19, "half": 9.4e+20}, "with_1e20_defects_per_cm3": {"fall_at_300_K_percent": 16, "added_thermal_resistivity_at_300_K_m_K_per_kW": 15, "conductivity_at_300_K_with_part_of_the_scattering_W_per_m_K": {"the change of mass alone": 12.3, "the change of the bonds alone": 10.4}, "other_conductivities_W_per_m_K": {"at 200 K": {"pure": 22.4, "with_defects": 16.9}, "at 400 K": {"pure": 9.29, "with_defects": 8.22}, "at 600 K": {"pure": 6.12, "with_defects": 5.68}, "with boundaries that limit free paths to 20 nm, at 300 K": {"pure": 3.85, "with_defects": 3.38}, "with boundaries that limit free paths to 100 nm, at 300 K": {"pure": 6.41, "with_defects": 5.38}, "with boundaries that limit free paths to 1000 nm, at 300 K": {"pure": 10.1, "with_defects": 8.39}}, "below_which_half_of_the_heat_is_carried_by_relaxation_times_at_300_K": {"frequency_THz": {"pure": 1.6}, "free_path_nm": {"pure": 140}}, "mean_scattering_rates_of_phonons_at_300_K_per_ns": {"0.5 THz": {"by_the_defects": 0.053, "by_their_mass_alone": 0.013, "by_their_bonds_alone": 0.042, "in_the_pure_crystal": 4.0}, "1 THz": {"by_the_defects": 0.8, "by_their_mass_alone": 0.19, "by_their_bonds_alone": 0.75, "in_the_pure_crystal": 14}, "1.5 THz": {"by_the_defects": 4.1, "by_their_mass_alone": 0.88, "by_their_bonds_alone": 5.0, "in_the_pure_crystal": 30}, "2 THz": {"by_the_defects": 14, "by_their_mass_alone": 2.5, "by_their_bonds_alone": 24, "in_the_pure_crystal": 52}, "3 THz": {"by_the_defects": 64, "by_their_mass_alone": 11, "by_their_bonds_alone": 83, "in_the_pure_crystal": 110}, "4 THz": {"by_the_defects": 96, "by_their_mass_alone": 35, "by_their_bonds_alone": 94, "in_the_pure_crystal": 190}}}, "lowest_resonance": {"frequency_THz": 4.0}, "the_guest's_neighbours": [{"to": "1 O", "distance_Å": 1.6, "stretching_constant_eV_per_Å2": 7.2}, {"to": "1 O", "distance_Å": 1.62, "stretching_constant_eV_per_Å2": 5.9}, {"to": "1 O", "distance_Å": 1.66, "stretching_constant_eV_per_Å2": 3.6}, {"to": "1 O", "distance_Å": 2.91, "stretching_constant_eV_per_Å2": -1.1}, {"to": "1 O", "distance_Å": 2.96, "stretching_constant_eV_per_Å2": -1.0}, {"to": "1 O", "distance_Å": 3.14, "stretching_constant_eV_per_Å2": -1.0}], "In's_neighbours_in_the_pure_crystal": [{"to": "2 O", "distance_Å": 2.14, "stretching_constant_eV_per_Å2": 6.1}, {"to": "2 O", "distance_Å": 2.21, "stretching_constant_eV_per_Å2": 3.6}, {"to": "2 O", "distance_Å": 2.23, "stretching_constant_eV_per_Å2": 3.3}], "principal_stiffnesses_against_moving_that_atom_alone_eV_per_Å2": {"Be": [7.4, 13.2, 15.5], "In in the pure crystal": [12.9, 16.6, 19.3]}}, "HSE06": {"mean_conductivity_at_300_K_without_free_carriers_W_per_m_K": {"pure": 12.3, "1e17 per cm³": 12.3, "1e18 per cm³": 12.3, "1e19 per cm³": 12.0, "1e20 per cm³": 10.5, "1e21 per cm³": 6.2}, "defects_per_cm3_that_lower_it_by": {"a tenth": 6.1e+19, "half": "over 1e21"}, "with_1e20_defects_per_cm3": {"fall_at_300_K_percent": 15, "added_thermal_resistivity_at_300_K_m_K_per_kW": 14, "conductivity_at_300_K_with_part_of_the_scattering_W_per_m_K": {"the change of mass alone": 11.8, "the change of the bonds alone": 10.0}, "other_conductivities_W_per_m_K": {"at 200 K": {"pure": 21.1, "with_defects": 16.2}, "at 400 K": {"pure": 8.93, "with_defects": 7.97}, "at 600 K": {"pure": 5.99, "with_defects": 5.58}, "with boundaries that limit free paths to 20 nm, at 300 K": {"pure": 3.85, "with_defects": 3.39}, "with boundaries that limit free paths to 100 nm, at 300 K": {"pure": 6.29, "with_defects": 5.33}, "with boundaries that limit free paths to 1000 nm, at 300 K": {"pure": 9.77, "with_defects": 8.19}}, "below_which_half_of_the_heat_is_carried_by_relaxation_times_at_300_K": {"frequency_THz": {"pure": 1.6}, "free_path_nm": {"pure": 130}}, "mean_scattering_rates_of_phonons_at_300_K_per_ns": {"0.5 THz": {"by_the_defects": 0.052, "by_their_mass_alone": 0.012, "by_their_bonds_alone": 0.042, "in_the_pure_crystal": 4.2}, "1 THz": {"by_the_defects": 0.78, "by_their_mass_alone": 0.18, "by_their_bonds_alone": 0.74, "in_the_pure_crystal": 14}, "1.5 THz": {"by_the_defects": 3.9, "by_their_mass_alone": 0.83, "by_their_bonds_alone": 4.7, "in_the_pure_crystal": 32}, "2 THz": {"by_the_defects": 13, "by_their_mass_alone": 2.4, "by_their_bonds_alone": 21, "in_the_pure_crystal": 55}, "3 THz": {"by_the_defects": 68, "by_their_mass_alone": 11, "by_their_bonds_alone": 89, "in_the_pure_crystal": 120}, "4 THz": {"by_the_defects": 97, "by_their_mass_alone": 35, "by_their_bonds_alone": 97, "in_the_pure_crystal": 210}}}, "lowest_resonance": "none up to 4.8 THz, below which over 90% of the pure crystal's heat is carried", "the_guest's_neighbours": [{"to": "1 O", "distance_Å": 1.6, "stretching_constant_eV_per_Å2": 7.5}, {"to": "1 O", "distance_Å": 1.62, "stretching_constant_eV_per_Å2": 6.2}, {"to": "1 O", "distance_Å": 1.66, "stretching_constant_eV_per_Å2": 4.1}, {"to": "1 O", "distance_Å": 2.91, "stretching_constant_eV_per_Å2": -1.1}, {"to": "1 O", "distance_Å": 2.95, "stretching_constant_eV_per_Å2": -1.0}, {"to": "1 O", "distance_Å": 3.2, "stretching_constant_eV_per_Å2": -1.0}], "In's_neighbours_in_the_pure_crystal": [{"to": "2 O", "distance_Å": 2.13, "stretching_constant_eV_per_Å2": 5.9}, {"to": "2 O", "distance_Å": 2.21, "stretching_constant_eV_per_Å2": 3.4}, {"to": "2 O", "distance_Å": 2.22, "stretching_constant_eV_per_Å2": 3.3}], "principal_stiffnesses_against_moving_that_atom_alone_eV_per_Å2": {"Be": [7.8, 13.9, 16.1], "In in the pure crystal": [12.9, 16.7, 19.6]}}, "PBEsol": {"mean_conductivity_at_300_K_without_free_carriers_W_per_m_K": {"pure": 12.2, "1e17 per cm³": 12.2, "1e18 per cm³": 12.2, "1e19 per cm³": 11.9, "1e20 per cm³": 10.2, "1e21 per cm³": 5.85}, "defects_per_cm3_that_lower_it_by": {"a tenth": 5.1e+19, "half": 8.8e+20}, "with_1e20_defects_per_cm3": {"fall_at_300_K_percent": 17, "added_thermal_resistivity_at_300_K_m_K_per_kW": 16, "conductivity_at_300_K_with_part_of_the_scattering_W_per_m_K": {"the change of mass alone": 11.6, "the change of the bonds alone": 9.64}, "other_conductivities_W_per_m_K": {"at 200 K": {"pure": 21.1, "with_defects": 15.7}, "at 400 K": {"pure": 8.81, "with_defects": 7.73}, "at 600 K": {"pure": 5.85, "with_defects": 5.39}, "with boundaries that limit free paths to 20 nm, at 300 K": {"pure": 3.67, "with_defects": 3.2}, "with boundaries that limit free paths to 100 nm, at 300 K": {"pure": 6.1, "with_defects": 5.07}, "with boundaries that limit free paths to 1000 nm, at 300 K": {"pure": 9.62, "with_defects": 7.87}}, "below_which_half_of_the_heat_is_carried_by_relaxation_times_at_300_K": {"frequency_THz": {"pure": 1.5}, "free_path_nm": {"pure": 130}}, "mean_scattering_rates_of_phonons_at_300_K_per_ns": {"0.5 THz": {"by_the_defects": 0.064, "by_their_mass_alone": 0.014, "by_their_bonds_alone": 0.052, "in_the_pure_crystal": 4.2}, "1 THz": {"by_the_defects": 0.97, "by_their_mass_alone": 0.21, "by_their_bonds_alone": 0.95, "in_the_pure_crystal": 14}, "1.5 THz": {"by_the_defects": 5.0, "by_their_mass_alone": 0.95, "by_their_bonds_alone": 6.6, "in_the_pure_crystal": 31}, "2 THz": {"by_the_defects": 18, "by_their_mass_alone": 2.7, "by_their_bonds_alone": 35, "in_the_pure_crystal": 56}, "3 THz": {"by_the_defects": 70, "by_their_mass_alone": 11, "by_their_bonds_alone": 82, "in_the_pure_crystal": 120}, "4 THz": {"by_the_defects": 94, "by_their_mass_alone": 34, "by_their_bonds_alone": 91, "in_the_pure_crystal": 190}}}, "lowest_resonance": {"frequency_THz": 4.6}, "the_guest's_neighbours": [{"to": "1 O", "distance_Å": 1.61, "stretching_constant_eV_per_Å2": 7.2}, {"to": "1 O", "distance_Å": 1.63, "stretching_constant_eV_per_Å2": 6.0}, {"to": "1 O", "distance_Å": 1.66, "stretching_constant_eV_per_Å2": 4.2}, {"to": "1 O", "distance_Å": 2.86, "stretching_constant_eV_per_Å2": -1.1}, {"to": "1 O", "distance_Å": 2.92, "stretching_constant_eV_per_Å2": -1.0}, {"to": "1 O", "distance_Å": 3.12, "stretching_constant_eV_per_Å2": -1.0}], "In's_neighbours_in_the_pure_crystal": [{"to": "2 O", "distance_Å": 2.14, "stretching_constant_eV_per_Å2": 5.8}, {"to": "2 O", "distance_Å": 2.21, "stretching_constant_eV_per_Å2": 3.5}, {"to": "2 O", "distance_Å": 2.23, "stretching_constant_eV_per_Å2": 3.3}], "principal_stiffnesses_against_moving_that_atom_alone_eV_per_Å2": {"Be": [6.4, 13.0, 14.8], "In in the pure crystal": [12.3, 15.7, 18.3]}}}, "agreement": "At 300 K, 1e20 of these defects per cm³ lower the mean conductivity by 16% in r²SCAN, 15% in HSE06 and 17% in PBEsol. So the methods agree closely on the added resistivity, whose largest value is 1.17 times the smallest. Beside that of the In that it replaces, the guest's mean stiffness is 26% lower in r²SCAN, 23% lower in HSE06 and 26% lower in PBEsol. In every method the change of the bonds alone scatters more than that of mass. The lowest resonance is at 4.0 THz in r²SCAN and 4.6 THz in PBEsol, but HSE06 has none in the range that was searched.", "structure": {"host": {"cell_in_Å": {"r²SCAN": {"a": 10.176}, "HSE06": {"a": 10.151}, "PBEsol": {"a": 10.17}}, "sites_in_r²SCAN": [["In", "8a", 0.0, 0.0, 0.0], ["In", "24d", 0.2838, 0.0, 0.25], ["O", "48e", 0.0954, 0.1402, 0.6321]], "starting_structure": "a measured one from the Crystallography Open Database"}, "the_guest's_place_in_r²SCAN_as_fractions_of_the_cell": [0.222, 0.964, 0.289], "nearby_atoms_in_r²SCAN_in_Å_from_the_guest_with_x_along_a_and_y_in_the_plane_of_a_and_b": [["Be", 0.0, 0.0, 0.0], ["O", -0.84, 1.17, 0.71], ["O", -0.8, -0.6, -1.28], ["O", 1.09, -0.84, 0.93], ["O", 1.95, 1.96, 0.92], ["O", 2.01, -1.22, -1.79], ["O", 1.5, 1.8, -2.08], ["In", -2.26, 0.35, 2.18], ["In", -2.25, -2.19, -0.72], ["In", 0.26, -2.48, 2.11], ["In", 0.31, 2.52, 2.11], ["O", -0.84, -0.99, 3.16], ["In", 0.33, -1.81, -2.87], ["In", 2.74, 0.39, 2.05], ["In", 2.76, -2.14, -0.12], ["O", -3.24, -1.08, 0.83], ["In", -2.21, 2.86, -0.05], ["In", -2.19, 0.37, -2.86]]}, "notes": {"on all the methods": ["These values are for this defect alone, spread at random, with no clusters or precipitates. The higher concentrations may be far more than the crystal can dissolve.", "A charged defect comes with free carriers or with other defects that balance its charge, and their own scattering is left out, as is any heat that carriers conduct. For a shallow dopant, the free carriers can scatter more than the dopant does.", "The charge's pull on the ions is included only within the supercell. In 16 tests in r²SCAN, carrying it on to 11 Å by Coulomb's law typically raised the added resistivity by about 10% (from −4 to +21%), so it's probably a little low here, unless other charges screen that pull. The rates at the lowest frequencies typically rose by half, and at most nearly threefold, while some others fell. In 56 more tests it moved the lowest resonance by over 10% in about a tenth, and at most by a factor of two.", "In r²SCAN the guest has moved 0.8 Å off the site of the In that it replaces, so it isn't a plain substitution.", "Spin–orbit coupling is left out.", "In r²SCAN, the added resistivity at 1e20 per cm³ changes by 3.1% without the finest mesh of wavevectors, by relaxation times, and by 6% if the second neighbours' own force constants come from the strain alone.", "The pure crystal's own force constants and scattering rates were calculated once beforehand, in 3,267 core-hours, which the runs below leave out.", "VASP prints its BRMIX warning once in a charged cell's first, rough run, since that starts from neutral atoms' density. That one is harmless."]}, "run_times": ["r²SCAN relaxation in VASP (80 atoms): 1,482 s on 16 vCPUs (Intel Xeon).", "r²SCAN force constants in VASP, 6 runs (80 atoms): 864 to 2,317 s each on 16 vCPUs (AMD EPYC, Intel Xeon).", "the change in the force constants, and the supercell's stability, 4 runs: 2 to 4 s each on 4 vCPUs (AMD EPYC, Intel Xeon).", "r²SCAN relaxation in VASP (160 atoms): 1,401 s on 32 vCPUs (AMD EPYC).", "r²SCAN force constants in VASP, 10 runs (160 atoms): 2,289 to 6,066 s each on 32 vCPUs (AMD EPYC, Intel Xeon).", "the T-matrix, and the Boltzmann equation in phono3py, 3 runs: 270 to 302 s each on 16 vCPUs (AMD EPYC, Intel Xeon).", "the scattering's phase shifts, for any resonances, 3 runs: 110 to 120 s each on 16 vCPUs (AMD EPYC).", "HSE06 relaxation in VASP (80 atoms): 1,070 s on 32 vCPUs (Intel Xeon).", "HSE06 force constants in VASP, 10 runs (80 atoms): 1,501 to 2,656 s each on 32 vCPUs (AMD EPYC, Intel Xeon).", "PBEsol relaxation in VASP (80 atoms): 421 s on 16 vCPUs (AMD EPYC).", "PBEsol force constants in VASP, 2 runs (80 atoms): 1,002 to 2,612 s each on 16 vCPUs (AMD EPYC, Intel Xeon)."]}